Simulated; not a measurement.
{"formula": "Rb2TiI6", "space_group": "Fm-3m", "property": "Bader charges", "method": {"name": "r²SCAN+rVV10, with Bader's analysis of the density", "program": "our DFT code", "known_error": "In our tests on over 100 crystals, our DFT code's and VASP's mean charges of an element differed by 0.01 e in the median, and by about 0.3 e at most, in perchlorates, where our DFT code's match a calculation with all the electrons."}, "notes": ["A Bader charge is not an oxidation state: in a salt it's usually smaller, and in an alloy it also counts how the atoms share the space.", "Our own script averages the atoms' charges, and gives any maximum of the density on a bond between two like atoms of a non-metal or metalloid to those atoms.", "The values leave out spin–orbit coupling.", "The remaining notes are on the crystal's structure and ground state.", "With spin–orbit coupling a gap in r²SCAN+rVV10 is usually too narrow, so it needn't be nearer the real one than the gap without."], "caution": "The crystal's structure or ground state is in some doubt; see the notes after the results.", "structure": {"cell": {"a": 11.277}, "sites": [["Rb", "8c", 0.25, 0.25, 0.25], ["Ti", "4a", 0, 0, 0], ["I", "24e", 0.244, 0, 0]], "relaxed_in": "r²SCAN+rVV10", "starting_structure": "a calculated one, made by putting other elements into a structure from the Materials Project or the Crystallography Open Database and relaxing it with the learned potential PET-OMat"}, "values": {"mean_charges_e": {"Rb": 0.86, "Ti": 1.75, "I": -0.58}, "mean_basin_volumes_Å3": {"Rb": 30.7, "Ti": 10.4, "I": 47.8}}, "ground_state": {"method": "r²SCAN+rVV10", "program": "our DFT code", "energy_above_hull_meV_per_atom": 0, "magnetic_order": "none"}, "notes_on_the_results": {"notes": ["The remaining notes are on the crystal's structure and ground state.", "At its size, the gap in r²SCAN+rVV10 is typically 20 to 40% too narrow, by our tests, and can be under half the real one."]}, "run_times": {"this_property": ["Our DFT code, r²SCAN+rVV10 single point with Bader charges (9 atoms, 5×5×5 k-mesh): 20 s on 4 vCPUs (AMD EPYC)."]}}